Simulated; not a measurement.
{"material": "amorphous La₀.₆Ca₀.₄O₁.₃ on Ge", "family": "amorphous insulators on silicon, germanium and other cubic channels", "design": {"channel": "Ge", "host": "La", "guest": "Ca", "share": 0.4, "nitrogen": 0}, "what": "one cell of amorphous La₀.₆Ca₀.₄O₁.₃", "formula": "Ca17La26O56", "method": "Quenched from the melt with the learned potential PET-MAD, which also gave the vibrations, and relaxed with its cell in r²SCAN (our DFT code). The gap with vibrations is from one snapshot, so its difference from the gap at rest is noisy. A gap is at Γ. It passes over one filled level for every 20 anions, and up to as many empty ones that are spread over fewer than ten atoms. The optical permittivity is from r²SCAN in VASP.", "check_against_measurements": {"summary": "This method failed its check, against internal photoemission from one group on 12 channels and photoemission from seven groups on silicon. Between channels, a change in the insulator's conduction edge over the channel's valence edge was 0.68 eV off (root mean square), where 0.5 was allowed and predicting no change gives 0.70. A change of insulator was 0.69 eV off for electrons, against 0.64, and 0.87 for holes, against 0.92. Without silica, both were about twice as far off as predicting no change. Against internal photoemission, the conduction edges of insulators other than silica lay 0.5 eV too low on silicon, on average, and 0.5 eV too high on germanium. Barriers for holes were 0.7 eV too high on average, and Al₂O₃'s and HfO₂'s on silicon 0.9 to 2.3 eV too high. Nine of the alloy channels weren't compared, SiGe among them. The channel's gap, which the barrier for electrons subtracts, is unchecked, as are the density, the permittivity and the bonds.", "properties": {}}, "caveats": ["By our own rule, a cell is partly crystallised if its cations' strongest Bragg peak is over half a perfect crystal's. Glassy ones have 0.15 to 0.4 of it, and some lie between.", "The hybrid's gaps of these glasses can miss those of real films by about 2 eV either way. Silica's is 9.9 eV against a measured 8.9 (Afanas'ev and Stesmans, 2000)."], "quench_ps": 13.8, "partly_crystallised": false, "density_g_cm3": 4.827, "optical_permittivity_zz": 3.752, "gap_ev": {"r2scan": 3.222, "hse06": 4.19, "dielectric_dependent_pbe0": 5.06, "dielectric_dependent_pbe0_with_vibrations": 4.759}, "cations": {"Ca": {"anions_around": 5.059, "median_bond_angstrom": 2.329}, "La": {"anions_around": 5.846, "median_bond_angstrom": 2.442}}, "largest_force_left_ev_angstrom": 0.036, "structure_from_learned_potential": {"lattice_angstrom": [[12.189, 0.0, 0.0], [0.0, 12.189, 0.0], [0.0, 0.0, 12.189]], "sites_fractional": [["O", 0.0567, 0.2665, 0.9014], ["La", 0.2001, 0.6393, 0.1554], ["O", 0.1114, 0.5429, 0.304], ["O", 0.1294, 0.7453, 0.9961], ["La", 0.4005, 0.8036, 0.3846], ["La", 0.861, 0.7439, 0.543], ["O", 0.0248, 0.9548, 0.428], ["La", 0.9262, 0.5788, 0.3181], ["O", 0.799, 0.3903, 0.9459], ["O", 0.1741, 0.5025, 0.007], ["Ca", 0.1886, 0.2409, 0.5086], ["O", 0.2116, 0.7708, 0.7488], ["La", 0.3446, 0.4078, 0.0067], ["O", 0.1692, 0.0007, 0.9353], ["O", 0.2759, 0.3925, 0.4367], ["Ca", 0.6163, 0.3382, 0.9107], ["Ca", 0.0801, 0.8715, 0.8413], ["La", 0.921, 0.2092, 0.2729], ["O", 0.898, 0.8234, 0.8768], ["Ca", 0.9358, 0.0603, 0.5574], ["O", 0.3314, 0.2749, 0.8642], ["O", 0.4042, 0.7063, 0.0304], ["La", 0.1843, 0.0077, 0.3155], ["Ca", 0.5143, 0.6057, 0.8936], ["O", 0.5459, 0.2451, 0.7673], ["O", 0.3627, 0.5162, 0.8388], ["O", 0.4219, 0.9351, 0.948], ["O", 0.3213, 0.2273, 0.6342], ["O", 0.6507, 0.5361, 0.2507], ["La", 0.6062, 0.5881, 0.6111], ["La", 0.4301, 0.1555, 0.185], ["O", 0.9842, 0.5576, 0.8651], ["Ca", 0.9549, 0.6985, 0.9885], ["O", 0.79, 0.0631, 0.239], ["O", 0.682, 0.9372, 0.9591], ["O", 0.2783, 0.0418, 0.1493], ["La", 0.5461, 0.8394, 0.0694], ["O", 0.2461, 0.8175, 0.2412], ["O", 0.8464, 0.7613, 0.3403], ["La", 0.1361, 0.1475, 0.0492], ["La", 0.9999, 0.4169, 0.0071], ["Ca", 0.8517, 0.9572, 0.7634], ["Ca", 0.9125, 0.9286, 0.2842], ["O", 0.808, 0.197, 0.4627], ["O", 0.7529, 0.5801, 0.4707], ["O", 0.668, 0.6778, 0.9961], ["La", 0.1824, 0.591, 0.8258], ["O", 0.2888, 0.699, 0.4997], ["Ca", 0.388, 0.8308, 0.7941], ["La", 0.8178, 0.5095, 0.7789], ["O", 0.2732, 0.9361, 0.4749], ["O", 0.3233, 0.5032, 0.1895], ["O", 0.3142, 0.1612, 0.3702], ["O", 0.0374, 0.299, 0.1494], ["O", 0.5207, 0.9509, 0.4475], ["O", 0.062, 0.2596, 0.3835], ["O", 0.1979, 0.4546, 0.6832], ["La", 0.6829, 0.2337, 0.6285], ["Ca", 0.4405, 0.3019, 0.4323], ["O", 0.7664, 0.6727, 0.6948], ["O", 0.5555, 0.4127, 0.5365], ["O", 0.5463, 0.7446, 0.7557], ["Ca", 0.6677, 0.7004, 0.3445], ["O", 0.2827, 0.2675, 0.121], ["O", 0.835, 0.3685, 0.6638], ["La", 0.1416, 0.8338, 0.5661], ["O", 0.8059, 0.1258, 0.7253], ["Ca", 0.6427, 0.0893, 0.3656], ["La", 0.5953, 0.8803, 0.6079], ["O", 0.6168, 0.4847, 0.7827], ["La", 0.191, 0.3627, 0.2656], ["O", 0.5451, 0.1877, 0.0091], ["O", 0.0349, 0.0566, 0.1978], ["La", 0.3951, 0.0691, 0.5437], ["La", 0.7252, 0.5222, 0.0793], ["O", 0.042, 0.2197, 0.6287], ["Ca", 0.4815, 0.5867, 0.1673], ["O", 0.7799, 0.9114, 0.5962], ["La", 0.1918, 0.5485, 0.5059], ["O", 0.0143, 0.9316, 0.6761], ["O", 0.5602, 0.7306, 0.4954], ["O", 0.5645, 0.2601, 0.2954], ["O", 0.4519, 0.9798, 0.7056], ["O", 0.9105, 0.5737, 0.1246], ["La", 0.6827, 0.4012, 0.3787], ["Ca", 0.9347, 0.3271, 0.5122], ["La", 0.6968, 0.0818, 0.0688], ["Ca", 0.7178, 0.778, 0.8551], ["O", 0.5384, 0.4668, 0.0265], ["Ca", 0.1754, 0.2758, 0.7573], ["La", 0.4399, 0.112, 0.8591], ["O", 0.0314, 0.6666, 0.5212], ["O", 0.5228, 0.75, 0.2421], ["O", 0.563, 0.0126, 0.1748], ["La", 0.2673, 0.8803, 0.0476], ["Ca", 0.9259, 0.245, 0.7726], ["O", 0.5538, 0.1679, 0.5129], ["La", 0.4119, 0.3793, 0.7099], ["O", 0.866, 0.3996, 0.3389]]}, "structure_after_r2scan": {"lattice_angstrom": [[12.076, -0.146, 0.271], [-0.146, 12.37, -0.074], [0.271, -0.074, 11.959]], "sites_fractional": [["O", 0.0618, 0.2823, 0.9027], ["La", 0.2227, 0.6434, 0.1491], ["O", 0.1119, 0.5457, 0.3032], ["O", 0.1282, 0.7447, 0.9968], ["La", 0.4113, 0.8214, 0.3767], ["La", 0.8763, 0.7774, 0.5456], ["O", 0.0193, 0.9372, 0.4218], ["La", 0.9231, 0.5772, 0.3301], ["O", 0.8146, 0.3985, 0.929], ["O", 0.1779, 0.5038, 0.0056], ["Ca", 0.1881, 0.2392, 0.5087], ["O", 0.2078, 0.7688, 0.739], ["La", 0.3471, 0.4032, 0.998], ["O", 0.1635, 0.0045, 0.9218], ["O", 0.2529, 0.3921, 0.4337], ["Ca", 0.6421, 0.3172, 0.9033], ["Ca", 0.0724, 0.8689, 0.8331], ["La", 0.92, 0.1963, 0.2714], ["O", 0.8955, 0.8327, 0.8967], ["Ca", 0.9538, 0.0522, 0.5536], ["O", 0.3205, 0.2535, 0.8716], ["O", 0.3965, 0.682, 0.036], ["La", 0.1785, 0.0274, 0.3158], ["Ca", 0.5127, 0.5969, 0.8902], ["O", 0.5552, 0.2282, 0.7674], ["O", 0.3644, 0.5018, 0.8175], ["O", 0.4112, 0.9213, 0.9452], ["O", 0.3282, 0.248, 0.6214], ["O", 0.6546, 0.5225, 0.2527], ["La", 0.6054, 0.6032, 0.6091], ["La", 0.4356, 0.1606, 0.1824], ["O", 0.9778, 0.57, 0.8676], ["Ca", 0.9514, 0.7022, 0.9997], ["O", 0.7888, 0.0583, 0.228], ["O", 0.674, 0.9259, 0.9411], ["O", 0.2763, 0.0545, 0.1411], ["La", 0.5334, 0.8331, 0.0673], ["O", 0.2635, 0.8265, 0.2358], ["O", 0.8457, 0.764, 0.3456], ["La", 0.1409, 0.1579, 0.0348], ["La", 0.9983, 0.4268, 0.0127], ["Ca", 0.8344, 0.9756, 0.8083], ["Ca", 0.9108, 0.9238, 0.2703], ["O", 0.8191, 0.1722, 0.4666], ["O", 0.7492, 0.5708, 0.47], ["O", 0.6587, 0.6729, 0.001], ["La", 0.1792, 0.592, 0.8232], ["O", 0.2914, 0.7087, 0.483], ["Ca", 0.382, 0.8277, 0.788], ["La", 0.8301, 0.5084, 0.7552], ["O", 0.2757, 0.9519, 0.4741], ["O", 0.3266, 0.4947, 0.1905], ["O", 0.3245, 0.1652, 0.3735], ["O", 0.0329, 0.2974, 0.1466], ["O", 0.5341, 0.9704, 0.4564], ["O", 0.0668, 0.203, 0.3838], ["O", 0.1494, 0.4691, 0.6765], ["La", 0.7012, 0.178, 0.6372], ["Ca", 0.4286, 0.3173, 0.4249], ["O", 0.7764, 0.6857, 0.688], ["O", 0.5263, 0.4439, 0.5271], ["O", 0.5439, 0.7424, 0.7574], ["Ca", 0.6721, 0.691, 0.3405], ["O", 0.2828, 0.2718, 0.122], ["O", 0.8222, 0.3379, 0.6659], ["La", 0.1523, 0.8308, 0.5546], ["O", 0.7853, 0.1411, 0.8616], ["Ca", 0.6446, 0.0967, 0.3577], ["La", 0.5987, 0.8876, 0.6151], ["O", 0.6309, 0.4866, 0.7732], ["La", 0.1831, 0.3692, 0.2583], ["O", 0.5471, 0.1831, 0.0073], ["O", 0.0357, 0.0497, 0.1871], ["La", 0.4027, 0.0829, 0.543], ["La", 0.7235, 0.5182, 0.071], ["O", 0.0386, 0.2075, 0.6414], ["Ca", 0.4889, 0.5736, 0.1699], ["O", 0.7666, 0.9839, 0.6333], ["La", 0.1875, 0.554, 0.501], ["O", 0.9947, 0.9048, 0.6644], ["O", 0.5722, 0.7473, 0.4922], ["O", 0.5691, 0.2612, 0.2927], ["O", 0.4508, 0.981, 0.7025], ["O", 0.903, 0.5728, 0.1309], ["La", 0.6833, 0.3969, 0.394], ["Ca", 0.9377, 0.3075, 0.518], ["La", 0.6991, 0.0739, 0.0485], ["Ca", 0.7219, 0.7673, 0.8558], ["O", 0.5421, 0.4543, 0.0156], ["Ca", 0.1797, 0.2956, 0.7541], ["La", 0.4333, 0.1047, 0.8683], ["O", 0.0224, 0.6709, 0.5108], ["O", 0.5266, 0.7404, 0.2409], ["O", 0.5519, 0.006, 0.1693], ["La", 0.2477, 0.8937, 0.0481], ["Ca", 0.9178, 0.2514, 0.8006], ["O", 0.5642, 0.2025, 0.5188], ["La", 0.4531, 0.3671, 0.7009], ["O", 0.8772, 0.3899, 0.3583]]}, "run_times": ["r²SCAN and HSE06 on the channel's crystal in our DFT code (8 atoms): 44 s on 16 vCPUs (Intel Xeon).", "melt, quench and vibrations of the glass with PET-MAD, 6 runs (99 atoms): 762 to 4,415 s each on 4 vCPUs (AMD EPYC, Intel Xeon).", "r²SCAN relaxation of the glass in our DFT code, 6 runs (99 atoms): 246 to 858 s each on 16 vCPUs (AMD EPYC, Intel Xeon).", "levels of the glass in our DFT code, once with HSE06 and twice with dielectric-dependent PBE0, 6 runs (99 atoms): 327 to 1,084 s each on 16 vCPUs (AMD EPYC, Intel Xeon).", "melt and quench of the insulator on the channel with PET-MAD, 10 runs (219 atoms): 725 to 1,985 s each on 16 vCPUs (AMD EPYC, Intel Xeon).", "r²SCAN relaxation of the stack in our DFT code, 10 runs (219 atoms): 311 to 862 s each on 16 vCPUs (AMD EPYC, Intel Xeon)."]}